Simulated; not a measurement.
{"formula": "HgMoO4", "space_group": "C2/c", "property": "Seebeck coefficient against doping and temperature", "of": {"carriers": "electrons"}, "method": {"name": "Boltzmann equation at a constant relaxation time, on r²SCAN's bands with spin–orbit coupling", "program": "The DFT code and BoltzTraP2 26.3.1", "known_error": "In our only tests with gaps over 1 eV in r²SCAN, on three oxides and TiCoSb, whose gaps reach 2.2 eV, it fell short of all 14 measured coefficients, typically by a third."}, "notes": ["BoltzTraP2 interpolated the bands from 614 k-points that symmetry leaves distinct, and misses further points near the edges by about 2 meV.", "Each mass is that of one parabolic band with as many electrons and the same conductivity or Seebeck coefficient.", "The values without an axis are for grains of all orientations side by side. In so low a symmetry the axes are the conductivity's principal ones, which are found anew at each doping and temperature.", "While one sign of carrier conducts, the coefficient depends on how the relaxation time changes with energy, and not on its length. The second set of values has scattering in proportion to the density of states, which in doped crystals missed measurements by more, nearly always falling short, and sometimes had the wrong sign.", "Doping only moves the Fermi level in the static crystal's bands, which is crude at 10²¹ per cm³. Phonon drag and polarons are left out, and whether the crystal can be so doped or so heated isn't calculated.", "The remaining notes are on the crystal's structure and ground state.", "The gap in r²SCAN is typically 20 to 30% too narrow, by our tests."], "caution": "Some of these results are doubtful; see the notes after them.", "values": {"net_doping_per_cm3": [1e+18, 1e+19, 1e+20, 1e+21], "seebeck_coefficient_microvolt_per_K": {"300 K": [-596, -399, -215, -100], "600 K": [-719, -521, -327, -155], "900 K": [-771, -573, -376, -186]}, "seebeck_coefficient_with_scattering_by_density_of_states_microvolt_per_K": {"300 K": [-519, -323, -139, -40], "600 K": [-630, -433, -241, -102], "900 K": [-704, -506, -311, -144]}, "seebeck_coefficient_by_axis_microvolt_per_K": {"best conducting": {"300 K": [-598, -401, -217, -101], "600 K": [-720, -522, -328, -155], "900 K": [-771, -573, -375, -185]}, "second": {"300 K": [-578, -381, -197, -111], "600 K": [-696, -498, -345, -168], "900 K": [-789, -591, -393, -202]}, "third": {"300 K": [-605, -408, -227, -85], "600 K": [-737, -539, -305, -138], "900 K": [-752, -554, -358, -172]}}, "conductivity_over_relaxation_time_1e18_per_ohm_m_s": {"300 K": [0.032, 0.32, 3.2, 27], "600 K": [0.028, 0.28, 2.8, 25], "900 K": [0.025, 0.25, 2.5, 23]}, "conductivity_over_relaxation_time_by_axis_1e18_per_ohm_m_s": {"best conducting": {"300 K": [0.073, 0.72, 7.1, 61], "600 K": [0.064, 0.63, 6.3, 58], "900 K": [0.057, 0.57, 5.6, 53]}, "second": {"300 K": [0.014, 0.14, 1.3, 10], "600 K": [0.01, 0.1, 1.0, 9.8], "900 K": [0.0097, 0.097, 0.97, 9.5]}, "third": {"300 K": [0.01, 0.1, 1.0, 9.1], "600 K": [0.01, 0.1, 0.99, 8.1], "900 K": [0.0083, 0.083, 0.82, 7.2]}}, "fermi_level_above_the_conduction_band_bottom_eV": {"300 K": [-0.11, -0.05, 0.02, 0.13], "600 K": [-0.29, -0.17, -0.05, 0.11], "900 K": [-0.5, -0.32, -0.14, 0.07]}, "conductivity_mass_in_electron_masses": {"300 K": [0.87, 0.87, 0.89, 1.1], "600 K": [1.0, 1.0, 1.0, 1.1], "900 K": [1.1, 1.1, 1.1, 1.2]}, "seebeck_mass_in_electron_masses": {"300 K": [2.2, 2.2, 2.4, 3.6], "600 K": [2.9, 2.9, 2.9, 3.2], "900 K": [2.9, 2.9, 2.9, 2.8]}, "highest_power_factor_over_relaxation_time_1e10_W_per_m_K2_s": {"300 K": 27, "600 K": 60, "900 K": 80}, "doping_at_that_power_factor_per_cm3": {"300 K": 1e+21, "600 K": 1e+21, "900 K": 1e+21}, "seebeck_coefficient_at_that_power_factor_microvolt_per_K": {"300 K": -100, "600 K": -155, "900 K": -186}, "gap_of_these_bands_eV": 2.53}, "structure": {"cell": {"a": 11.279, "b": 6.135, "c": 5.139, "beta": 111.58}, "sites": [["Hg", "4c", 0.25, 0.25, 0], ["Mo", "4e", 0, 0.1911, 0.25], ["O", "8f", 0.0984, 0.0898, 0.0345], ["O", "8f", 0.113, 0.3633, 0.4706]], "relaxed_in": "r²SCAN", "starting_structure": "a measured one from the Crystallography Open Database"}, "ground_state": {"method": "r²SCAN", "program": "dft", "energy_above_hull_meV_per_atom": 0, "magnetic_order": "none"}, "notes_on_the_results": {"notes": ["The bands have a gap of 2.53 eV, against a gap of 2.58 eV without spin–orbit coupling.", "Within 0.3 eV of their bottom, the conduction bands have minima at a point near k = (0.25, 0, −0.44) (2 valleys) and at a point near k = (0.67, 0.47, −0.27) (4 valleys, 0.12 eV higher). Here k is in the reciprocal axes of the conventional cell. Valleys with a barrier of under 15 meV between them count as one.", "The highest power factor is sought among the dopings of 10¹⁷ to 10²¹ per cm³ that give the coefficient the carriers' own sign, and leave the Fermi level within 0.5 eV of the gap. At 300, 600 and 900 K it is still rising at one of those limits."]}, "run_times": {"this_property": ["r²SCAN+SOC single point with band energies (12 atoms, 60 k-points, bands at 72 k-points): 15 s on 16 vCPUs (AMD EPYC).", "r²SCAN+SOC single point with band energies, 2 runs (12 atoms, 60 k-points): 4 s (bands at 263 k-points) and 4 s (bands at 300 k-points) on one H100 GPU.", "r²SCAN+SOC single point with band energies (12 atoms, 60 k-points, bands at 19 k-points): 27 s on 4 vCPUs (Intel Xeon 6975P-C).", "BoltzTraP2, band interpolation and Boltzmann transport (12 atoms, 10 bands, 614 irreducible k-points): 31 s on 4 vCPUs (AMD EPYC).", "BoltzTraP2, band interpolation and search for valleys (12 atoms, 10 bands, 614 irreducible k-points): 28 s on 4 vCPUs (Intel Xeon).", "Together these used 9.7 vCPU-minutes and 8 s of an H100."]}}